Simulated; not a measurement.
{"formula": "HfS", "space_group": "P6_3/mmc", "property": "optical response and colour of a metal", "method": {"name": "r²SCAN", "program": "dft", "known_error": "In our tests on 21 metals, its reflectance near 633 nm missed the measured one by 4 percentage points in the median, but by 19 to 28 in copper, TiN and AuAl₂, and in an earlier test by 38 in VN."}, "notes": ["The spectrum is that of independent particles, without local fields or spin–orbit coupling. The free electrons' damping isn't calculated, but taken as 0.1 eV. The transitions between bands are smeared by 0.1 eV, and their lifetimes, which would smooth peaks and dips, are left out.", "A reflectance is a flat surface's at normal incidence, and the colour is that of its mirror reflection in daylight. They and ε are means over polarisations. The film is free-standing and has that mean ε, and the sunlight is AM1.5G. The sphere is far smaller than the wavelength, and a value for a range is a mean over photon energy.", "The lowest plasmon is taken as the first energy at which ε₁ rises through zero with an ε₂ under 2, or under 5 if that zero is sharp. The strongest peak of energy loss can lie far higher. Over 8 eV ε₁ often grazes zero, so the plasmon can be many eV wide, and another zero could have counted. Its energy hasn't been tested against measurement."], "values": {"unscreened_plasma_energy_of_free_electrons_eV": 3.92, "polarisation_of_plasmon_and_onset": "none, as they are those of the mean ε", "lowest_plasmon_eV": 21.33, "interband_onset_eV": null, "reflectance_percent": {"450 nm": 47, "550 nm": 50, "633 nm": 53, "650 nm": 53}, "permittivity_at_633_nm": {"ε1": 0.51, "ε2": 19}, "interband_ε2": {"0.5 eV": 39, "0.75 eV": 36, "1 eV": 32, "1.25 eV": 27, "1.5 eV": 23, "2 eV": 19, "3 eV": 13, "5 eV": 7.2}, "colour_CIELAB": {"L*": 76, "a*": 2, "b*": 3, "C*": 4}, "sunlight_absorbed_by_an_opaque_piece_percent": 45, "daylight_through_a_10_nm_film_percent": 27, "width_of_hyperbolic_range_eV": 0.0, "absorption_of_a_small_sphere_in_water_um2_per_um3": {"400 to 700 nm": 16, "700 to 1350 nm": 5.6}, "mean_interband_ε2_from_800_to_2500_nm": 31}, "structure": {"cell": {"a": 3.331, "c": 7.056}, "sites": [["Hf", "2a", 0, 0, 0], ["S", "2c", "1/3", "2/3", 0.25]], "relaxed_in": "r²SCAN", "starting_structure": "a calculated one from the Alexandria database"}, "ground_state": {"method": "r²SCAN", "program": "dft", "energy_above_hull_meV_per_atom": 144, "magnetic_order": "none"}, "notes_on_the_results": {"notes": ["The free electrons' plasma energy is 3.92 eV (3.9 across c and 4.0 along c). The mean ε₁ first rises through zero at 1.34 eV, but with an ε₂ of 26 that is too damped to count as a plasmon. The lowest zero that is sharp, or has little loss, is the plasmon at 21.33 eV.", "Up to 8 eV, the mean ε₂ of the transitions between bands has a local peak of 9.1 at 6.6 eV. It is already over 1 at 0.3 eV, the lowest energy that is looked at, so no onset is given. A clear window, in which it stays under 1 just above the plasmon, is looked for only where the plasmon lies under 5 eV.", "At 633 nm, by axis, ε is 1.1 + 21i across c and −0.63 + 16i along c. Depending on the polarisation, it reflects 54% across c and 51% along c, a contrast of 3 points.", "The absorption of a small sphere of it in water has no strong, clear peak between 0.5 and 5 eV, but rises to 52 μm² per μm³ by 5 eV. The sphere's plasmon needs ε₁ near −3.5 and a small ε₂.", "From 2.78 eV to 4.63 eV, ε₁ is negative for one polarisation and positive for another, and that is the widest of several such stretches. But to count as hyperbolic it has to be larger in size than ε₂ in both, and no such range is 0.05 eV wide. Within that stretch it comes nearest at 3.12 eV, where ε is −3.7 + 12i across c and 2.7 + 8.1i along c.", "The remaining notes are on the crystal's structure and ground state.", "The crystal lies 144 meV per atom above another structure of this formula, one from the Materials Project in space group P-6m2."]}, "run_times": {"this_property": ["r²SCAN single point with independent-particle optics (4 atoms, 1,014 k-points, 65 bands, k·p interpolation between the k-points): 47 s on 4 vCPUs (Intel Xeon)."]}}